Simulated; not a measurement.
{"formula": "MgV2O4", "space_group": "C2/c", "property": "refractive index and optical absorption", "method": {"name": "r²SCAN+U by independent particles, moved to HSE06's gap, without excitons, local fields, phonons or spin–orbit coupling", "program": "dft", "known_error": "We have no test on magnets, and in our tests on 54 other crystals with direct gaps over 1.2 eV, it missed the refractive index measured below the gap by 3% on average."}, "notes": ["The onsets share the error of HSE06's gap. In our tests on seven magnetic oxides of Ti or V, HSE06's gap was 0.9 to 2.2 eV wider than the measured one.", "The remaining notes are on the crystal's structure and ground state.", "In our tests on oxides, the gap in r²SCAN with a U missed measured ones by 0.5 eV on average, and was about as often too wide as too narrow.", "r²SCAN+U can choose the wrong magnetic order, or give one to a crystal that really has none.", "With a U, an order of the d orbitals can distort a crystal far more than it really does."], "caution": "Some of these results are doubtful; see the notes after them.", "values": {"refractive_index_at_long_wavelengths": 2.11, "electronic_permittivity": 4.47, "refractive_index_at_589_nm": 2.24, "refractive_index_at_589_nm_by_polarisation": {"at 36° from c": 2.07, "at 40° from a": 2.28, "at 38° from b": 2.34}, "birefringence_at_long_wavelengths": 0.173, "birefringence_at_589_nm": 0.27, "abbe_number": 8.2, "onset_of_direct_absorption_at_1_per_μm_eV": 2.86, "onset_above_band_gap_eV": 0.23, "onset_of_direct_absorption_at_10_per_μm_eV": 2.96, "direct_absorption_at_589_nm_per_μm": 0, "efficiency_of_an_ideal_solar_cell_0.5_μm_thick_by_direct_absorption_percent": 5.9}, "structure": {"cell": {"a": 8.364, "b": 8.391, "c": 5.933, "beta": 134.43}, "sites": [["Mg", "4c", 0.25, 0.25, 0], ["V", "4a", 0, 0, 0], ["V", "4e", 0, 0.3701, 0.25], ["O", "8f", 0.0021, 0.2375, 0.5124], ["O", "8f", 0.2363, 0.0027, 0.9899]], "relaxed_in": "r²SCAN+U (U = 1 eV on V)", "starting_structure": "a calculated one from the Alexandria database"}, "ground_state": {"method": "r²SCAN+U", "program": "dft", "energy_above_hull_meV_per_atom": 64, "magnetic_order": "antiferromagnetic"}, "notes_on_the_results": {"notes": ["Every transition is moved up by 1.55 eV, which makes the least direct gap 2.78 eV, as in HSE06. The band gap in HSE06 is 2.63 eV, and without phonons nothing is absorbed between the two.", "The transition across r²SCAN+U's least direct gap is forbidden or nearly so: its Kane energy 2|p|²/m is under 0.01 eV. No transition at that point up to 3.0 eV higher has a mean Kane energy of 1 eV.", "The polarisations' onsets lie close together: their spread, from where one reaches 1 per μm to where all do, is 0.04 eV.", "Up to 10 eV, the mean ε₂, smoothed by 0.1 eV, has peaks of 3.3 at 3.2 eV, 2.5 at 4.5 eV, 2.2 at 5.9 eV and 6.5 at 8.5 eV.", "Sunlight (AM1.5G) offers 4.7 mA/cm² above the band gap of 2.63 eV, of which a film 500 nm thick on a mirror, with no reflection at its front, absorbs 2.8 by direct transitions. With only the radiative loss of a perfect absorber with that gap, a film's efficiency would be 5.9%. That is as uncertain as the absorption near the edge.", "The shift exceeds the gap that it corrects, so the strength of the absorption near the edge is uncertain. Where that absorption is strong, the index is uncertain too, even at long wavelengths. In a magnet one shift for all transitions is crude, and those within an ion's own shell, which colour many such crystals, are missing.", "The remaining notes are on the crystal's structure and ground state.", "The crystal's structure is within 0.1 Å of space group Imma.", "The crystal's relaxation began in space group Imma with 14 atoms in the primitive cell, and didn't keep that symmetry.", "The crystal lies 64 meV per atom above another structure of this formula, one from the Materials Project in space group I4_1/a."]}, "run_times": {"this_property": ["HSE06 single point with band energies (28 atoms, 24 k-points, bands at 5 k-points, spin-polarised): 89 s on 16 vCPUs (AMD EPYC).", "r²SCAN+U single point with independent-particle optics (28 atoms, 144 k-points, 72-point k-mesh for the optics, 231 bands, k·p interpolation between the k-points, spin-polarised): 2.3 min on 16 vCPUs (AMD EPYC).", "r²SCAN+U single point with independent-particle optics (28 atoms, 144 k-points, 1 k-point for the optics, 75 empty bands, spin-polarised): 3.3 min on 16 vCPUs (AMD EPYC).", "Together these used 1.9 vCPU-hours."]}}